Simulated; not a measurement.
{"formula": "AgGaO2", "space_group": "I-42d", "property": "Pockels effect", "method": {"name": "r²SCAN perturbation theory for χ⁽²⁾, the Raman tensors, the Born charges and the vibrations at Γ, in a clamped cell at 0 K and at low optical frequency", "program": "The DFT code, with our own scripts for combining those by Veithen, Gonze and Ghosez's formula", "known_error": "The error of these figures isn't known, since our tests against measurement counted no such run."}, "notes": ["A direction in square brackets is a lattice vector's.", "The remaining notes are on the crystal's structure and ground state.", "r²SCAN puts Cu's and Ag's filled d levels too high, so such a compound's gap is typically 0.8 to 1.5 eV too narrow, and can close."], "caution": "Some of these results are doubtful; see the notes after them.", "values": {"largest_r_pm_per_V": null, "largest_n3r_pm_per_V": null, "largest_n3r_over_the_permittivity_along_the_field_pm_per_V": null}, "structure": {"cell": {"a": 5.113, "c": 8.275}, "sites": [["Ag", "4a", 0, 0, 0], ["Ga", "4b", 0, 0, 0.5], ["O", "8d", 0.3373, 0.25, 0.125]], "relaxed_in": "r²SCAN", "starting_structure": "a calculated one from the Open Quantum Materials Database"}, "ground_state": {"method": "r²SCAN", "program": "dft", "energy_above_hull_meV_per_atom": 88, "magnetic_order": "none"}, "notes_on_the_results": {"notes": ["This run failed a check, so its figures are only in these notes, as calculated, and aren't given as values. In r²SCAN the least direct gap is only 0.57 eV, under our limit of 0.7 eV, below which a response of third order depends strongly on the gap, and may not be converged.", "The electrons' response keeps r²SCAN's own gap, which is about 0.5 eV on its k-mesh, though a mesh can miss the band edges. The cell is clamped, as above its acoustic resonances, so the part that a piezoelectric strain adds is left out.", "r in pm/V, with its electrons' and its ions' parts in brackets, and x, y and z along a, b and c: r₆₃ = +20.8 (+16.4, +4.36), r₄₁ = +14.9 (+17.1, −2.20), and symmetry gives the rest.", "The largest coefficient for any polarisation of the light and direction of the field is 20.8 pm/V, for light polarised along [110] and a field along c. The clamped permittivity along that field is 16.1.", "Of that coefficient, taken as positive, the electrons give +16.4 pm/V and the ions +4.36. The ions' largest part comes from the vibration at 58 cm⁻¹ (+4.36 pm/V, with its kinetic energy 48% on Ag, 37% on Ga and 15% on O).", "The electrons' refractive index n at low frequency is 2.238 for light polarised across c and 2.197 along it. A field E changes the refractive index n by −n³rE/2.", "The product n³r reaches 233 pm/V, for about the same light and field as r.", "The ratio of n³r to the clamped permittivity along the field reaches 18.8 pm/V, for light polarised at θ = 53° from z and φ = 45° from x, and a field at θ = 68° from z and φ = 45° from x. There n is 2.223, the clamped permittivity is 10.6, and r is 18.2 pm/V, of which the electrons give +19.1 pm/V and the ions −0.93. The ions' largest parts come from the vibrations at 58 cm⁻¹ (+1.03 pm/V, with its kinetic energy 48% on Ag, 37% on Ga and 15% on O) and 125 cm⁻¹ (−0.71 pm/V, with 46% on Ag, 43% on Ga and 10% on O).", "The remaining notes are on the crystal's structure and ground state.", "The crystal lies 88 meV per atom above another structure of this formula, one from the Materials Project in space group P6_3/mmc."]}, "run_times": {"this_property": ["r²SCAN DFPT Raman tensors and χ⁽²⁾ with their ground state (8 atoms, 5×5×5 k-mesh, 12×12×12 k-mesh for the density and further k-points of its own for the field's response): 3.4 min on 16 vCPUs (Intel Xeon).", "r²SCAN DFPT Γ-point phonons, permittivity and Born charges with their ground state (8 atoms, 400 k-points, further k-points of its own for the field's response): 2.1 min on 16 vCPUs (Intel Xeon).", "Together these used 87 vCPU-minutes."]}}